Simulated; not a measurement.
{"formula": "CuMg2GaSe4", "space_group": "I-42m", "property": "point defect", "of": {"defect": "N on Se's site"}, "method": {"name": "HSE06 supercell at one k-point, with the atoms held where r²SCAN left them after a search in PBEsol, and corrected for its size", "program": "VASP 6.6.1, with our DFT code for the band gap and the permittivities, and pydefect 0.10.1 for the correction", "known_error": "Only two deep acceptors' levels were checked, which were 0.06 and 0.13 eV deeper than measured; it binds localised holes less deeply than our study in r²SCAN, by up to 2 eV in the widest gaps."}, "notes": ["Charges from +1 to −1 were calculated, in a supercell of 48 atoms whose images lie 10.8 Å apart. There, at one mean-value k-point, away from Γ, VASP relaxed nine defect structures with PBEsol, and then, with r²SCAN, the best at each charge that the defect held. A relaxation stops, often at its first step in the second functional, once it is predicted to gain under 4 meV more in the first or 8 meV in the second, and that gain is counted. One that runs out of steps may have up to 50 meV left. The size correction (after Kumagai and Oba) uses a static permittivity of 8.4 to 8.6 by axis.", "Only the nearest neighbours are listed, so longer bonds may be left out.", "The remaining notes are on the crystal's structure and ground state.", "r²SCAN puts Cu's and Ag's filled d levels too high, so such a compound's gap is typically 0.6 to 1.1 eV too narrow, and can close."], "structure": {"cell": {"a": 5.779, "c": 11.509}, "sites": [["Cu", "2a", 0, 0, 0], ["Mg", "4d", 0, 0.5, 0.25], ["Ga", "2b", 0, 0, 0.5], ["Se", "8i", 0.2481, 0.2481, 0.3837]], "relaxed_in": "r²SCAN", "starting_structure": "a calculated one, made by putting other elements into a structure from the Materials Project or the Crystallography Open Database and relaxing it with the learned potential PET-OMat"}, "values": {"host_band_gap_eV": 2.21, "stable_charges": [0, -1], "further_charges_may_be_stable": true, "transition_levels": [{"charges": "0/-1", "above_valence_band_eV": 0.42, "below_conduction_band_eV": 1.79}]}, "ground_state": {"method": "r²SCAN", "program": "our DFT code", "energy_above_hull_meV_per_atom": 30, "magnetic_order": "none"}, "notes_on_the_results": {"notes": ["VASP then ran HSE06 on two of the defect's structures and on the perfect cell, with the atoms held. Those are the states that were stable in r²SCAN or might become so, and the hybrid hasn't tested any other charge. The valence-band top is the perfect cell's highest level, moved by r²SCAN's step from its k-point to the true top, and the gap of 2.2 eV is HSE06's by our DFT code.", "As the Fermi level rises through the gap, the defect's charge goes from 0 to −1. (0/−1) lies 0.42 eV above the valence-band top and 1.79 eV below the conduction-band bottom. No positive state was found to be stable in the gap (but no starting structure put a second hole into the first one's distortion).", "Counting from the valence-band top, the study from r²SCAN's energies, in the same gap, has (0/−1) at 0.68 eV. That study's energy at a charge of 0 isn't plain r²SCAN's, whose self-interaction tends to spread a carrier. The trapped hole's energy is taken from its orbital, as calculated in the same structure without that carrier.", "At a charge of −1, it has 1 Ga at 1.89 Å, 1 Cu at 1.99 Å and 2 Mg at 2.03 Å, where Se had 1 Ga at 2.43 Å, 1 Cu at 2.46 Å and 2 Mg at 2.56 Å. At a charge of 0, with one unpaired electron and 54% of the atoms' spin on one Cu, it has 1 Cu at 1.92 Å, 1 Ga at 1.94 Å and 2 Mg at 2.08 Å, where Se had 1 Ga at 2.43 Å, 1 Cu at 2.46 Å and 2 Mg at 2.56 Å, and one Cu atom has moved 0.8 Å towards the defect's site.", "With self-interaction taken out, the study in r²SCAN traps a hole 0.68 eV from the valence-band top, at a charge of 0. Methods can differ by half an eV or more on such a carrier, even on one structure."]}, "run_times": {"this_property": ["Our DFT code, r²SCAN single point (8 atoms, 75 k-points): 12 s on 4 vCPUs (Intel Xeon Platinum 8488C).", "Our DFT code, HSE06 single point with band energies (8 atoms, 75 k-points, bands at 2 k-points): 62 s on 16 vCPUs (AMD EPYC).", "Our DFT code, r²SCAN single point with band energies (8 atoms, 5×5×5 k-mesh, bands at 4 k-points): 7 s on 4 vCPUs (Intel Xeon 6975P-C).", "Our DFT code, r²SCAN DFPT Γ-point phonons, permittivity and Born charges with their ground state (8 atoms, 147 k-points, further k-points of its own for the field's response): 2.2 min on 4 vCPUs (Intel Xeon 6975P-C).", "pydefect, finite-size charge corrections, 13 runs: 2 to 3 s each on 4 vCPUs (AMD EPYC), summing to 28 s.", "Its runs, timed or not, include those on the perfect crystal, and the semilocal search for the defect's structures."]}}